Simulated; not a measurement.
{"material": "amorphous Si₇₀Y₂₄Al₆ oxynitride with 50% N", "nominal_atomic_percent": {"Al": 2.42, "N": 29.84, "O": 29.84, "Si": 28.23, "Y": 9.68}, "how_its_cells_were_made": "The learned potential PET-MAD-S 1.6 cooled 6 melts of about 102 atoms (starting temperature 3800 to 4100 K) at 83 to 90 K/ps, with its pressure corrected to DFT's, to 45% of their starting temperature, and then to 300 K in a few ps. VASP, in r²SCAN+rVV10 without spin, then relaxed each glass's atoms and volume at 0 K. Springs kept the hot anions from pairing. So fast a quench leaves more disorder than a real glass has, and the composition may really crystallise or unmix.", "cell": "Number 2 of 6. One cell's values scatter about the glass's.", "atoms_in_the_cell": {"Al": 2, "N": 29, "O": 29, "Si": 28, "Y": 9}, "structure": {"method": "A learned potential's quench, last relaxed in r²SCAN+rVV10 by our DFT code.", "cubic_cell_side_angstrom": 10.575, "positions_angstrom": {"Al": [[10.32, 8.72, 5.64], [10.56, 5.82, 0.95]], "N": [[5.92, 2.57, 3.42], [1.2, 9.63, 5.09], [6.0, 5.73, 7.76], [5.74, 8.46, 7.41], [8.37, 1.12, 3.12], [7.63, 3.16, 4.99], [3.21, 8.91, 6.43], [9.71, 7.44, 4.44], [9.09, 10.01, 1.02], [6.88, 7.03, 5.32], [7.23, 6.19, 3.13], [9.99, 4.31, 5.87], [1.22, 1.95, 4.85], [8.35, 3.82, 2.2], [3.33, 7.67, 8.89], [3.75, 9.35, 3.76], [3.81, 0.99, 7.85], [3.36, 8.07, 1.34], [1.9, 7.17, 4.35], [8.14, 7.65, 7.75], [10.31, 2.01, 1.2], [9.47, 10.53, 5.52], [4.44, 6.56, 3.66], [2.47, 4.33, 4.45], [4.17, 2.15, 5.42], [0.47, 7.94, 1.85], [3.62, 6.29, 6.41], [5.4, 4.65, 5.21], [1.28, 9.32, 10.54]], "O": [[6.77, 0.33, 5.26], [3.82, 3.94, 7.51], [5.5, 0.04, 9.79], [5.74, 8.35, 1.92], [10.5, 6.15, 8.1], [0.77, 3.82, 8.19], [2.85, 0.88, 10.27], [0.09, 0.57, 8.14], [5.95, 2.71, 6.97], [4.85, 2.64, 9.75], [8.04, 10.27, 8.04], [0.34, 0.2, 2.98], [10.17, 4.3, 0.11], [8.07, 2.71, 10.27], [8.52, 4.33, 7.77], [0.45, 5.57, 2.69], [6.68, 5.33, 0.46], [6.89, 8.55, 9.96], [0.07, 8.53, 7.38], [7.83, 9.08, 3.7], [1.46, 6.37, 0.06], [2.38, 3.62, 10.24], [4.29, 5.19, 9.99], [9.73, 7.97, 9.87], [4.4, 3.52, 1.52], [4.88, 0.77, 1.65], [8.77, 2.01, 7.11], [8.94, 6.36, 1.21], [3.16, 1.93, 3.05]], "Si": [[3.09, 5.91, 4.65], [8.02, 7.45, 4.09], [4.3, 2.4, 7.11], [1.84, 7.85, 0.71], [2.56, 8.71, 4.87], [10.17, 4.67, 7.5], [7.72, 5.46, 1.7], [4.02, 7.77, 7.36], [7.12, 8.96, 8.41], [10.25, 8.92, 0.55], [7.62, 2.71, 3.32], [2.75, 2.65, 4.54], [4.31, 1.04, 9.49], [3.93, 3.75, 0.02], [9.71, 7.57, 8.32], [9.66, 0.68, 1.99], [0.46, 7.1, 3.36], [4.34, 8.06, 2.75], [8.62, 3.4, 6.3], [0.52, 0.47, 4.63], [6.76, 7.03, 6.99], [5.85, 2.99, 5.14], [8.05, 10.54, 4.42], [4.67, 2.18, 2.4], [4.8, 5.11, 6.75], [5.94, 6.0, 4.27], [9.16, 3.18, 0.78], [9.27, 0.51, 7.28]], "Y": [[0.83, 2.24, 9.72], [6.73, 4.01, 9.2], [2.69, 10.45, 1.76], [4.82, 10.35, 5.82], [1.96, 9.71, 8.3], [6.73, 10.07, 1.0], [0.23, 3.81, 3.93], [2.35, 5.5, 8.77], [5.1, 7.22, 10.43]]}}, "density": {"method": "The volume that VASP's r²SCAN+rVV10 gave after the learned potential's quench.", "known_error": "It was 4% from the measured density (root mean square) in 45 oxide glasses and dense films.", "g_per_cm3": 3.53}, "thermal_conductivity": {"method": "Calculated by the harmonic theory of Allen and Feldman, in r²SCAN+rVV10 without spin, by our plane-wave PAW DFT code. That relaxed the cell's atoms again at its volume, to 0.003 eV/Å, and found its force constants by perturbation theory, at 500 eV and Γ. They were interpolated to 4×4×4 wavevectors, with the long-ranged forces of the Born charges. A mode's diffusivity sums its couplings to the others by the heat flux, and we gave that sum's delta function a Gaussian's standard deviation of 1.6 meV, which is four spacings of the lower half of the modes. The modes have Bose–Einstein statistics, and the structure is frozen at every temperature. Anharmonicity, the long free paths of sound waves, any electrons' heat and a film's interfaces are left out.", "known_error": "It usually reads low, and it failed its check on films. For about 55 bulk oxide glasses at room temperature, it gave a median 0.8 of the measured value, and 0.65 to 1.1 for eight in ten. About a quarter of those were measured as diffusivities, which we multiplied by our own heat capacities. For 19 oxide and nitride films the median was 0.8 too, but that range was 0.5 to 1.6, and it predicted the changes between one laboratory's films no better than assuming none. In–Zn and In–Ga–Zn oxides read 0.45 to 0.75, and no oxide of Hf or Zr could be checked. Other temperatures are nearly unchecked, and the cold values can be much lower still, as Si₃N₄'s was at 100 K.", "at_300_k_w_per_m_k": 0.967, "along_x_y_and_z_at_300_k_w_per_m_k": [0.95, 1.04, 0.912], "by_temperature_w_per_m_k": {"100 K": 0.432, "150 K": 0.631, "200 K": 0.777, "250 K": 0.885, "300 K": 0.967, "400 K": 1.08, "500 K": 1.15, "600 K": 1.19}}, "dielectric_response": {"method": "Perturbation theory in r²SCAN+rVV10 by our DFT code, on a shifted 2×2×2 mesh, with the ions' part from the harmonic modes at Γ. One soft mode can dominate that part in a cell.", "known_error": "These weren't themselves checked against measurements. In 356 oxide cells both constants were a median 2% above those of a method in VASP, whose static constant erred by about 25% against measured oxides. That one was 1.6 to 1.8 times too high for five of nine films with much La or Zr, and only 0.4 to 0.6 of the four highest measured constants, those of Nb₂O₅, SrTa₂O₆, LaLuO₃ and a bismuth borate.", "electronic_dielectric_constant": 3.62, "static_dielectric_constant": 10.2, "mean_born_charges_e": {"Al": 2.79, "N": -2.42, "O": -2.05, "Si": 3.22, "Y": 3.74}}, "run_times": ["r²SCAN+rVV10 relaxation, perturbation theory with a field and Allen–Feldman sums in our DFT code (97 atoms): 362 s on 16 vCPUs (AMD EPYC)."]}